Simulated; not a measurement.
{"formula": "MoNiRh", "space_group": "Imm2", "property": "relaxed structure and formation energy", "method": {"name": "r²SCAN", "program": "dft", "known_error": "On alloys and other crystals with few anions or none in our tests, it missed measured formation enthalpies by 0.05 eV per atom and volumes by 1.5% on average. Its competing phases and elements may have used any of our builds. Put on one zero, their energies agreed within 0.13 meV per atom in nine of ten, but about one magnetic run in fifty ended in another state."}, "notes": ["A learned potential took the relaxation's first steps, and DFT finished it. No distortion of lower symmetry was looked for, except any that an order of spins or orbitals brings, so the crystal may be unstable against one.", "The hull is built from a list of measured and predicted phases of these elements, in the same method. Most of those were relaxed by a learned potential and then loosely by DFT, which in a few left the potential's cell as it was.", "In our tests the cohesive energies of 22 transition metals missed by 0.4 eV per atom on average, and a compound carries its elements' errors in proportion.", "The states at the Fermi level are averaged over about 0.1 eV.", "The formation energy is relative to bcc Mo, ferromagnetic fcc Ni and fcc Rh.", "Our list of phases has no other structure of this formula, so none was compared."], "values": {"formation_energy_eV_per_atom": -0.133, "energy_above_hull_meV_per_atom": 19, "cohesive_energy_eV_per_atom": 5.37, "band_gap_eV": 0.0, "states_at_fermi_level_per_eV_per_atom": 0.71, "unenhanced_sommerfeld_coefficient_mJ_per_K2_per_mol_of_atoms": 1.68, "density_g_per_cm3": 10.8, "volume_Å3_per_atom": 13.2, "magnetic_order": "none", "dimensions_of_bonding": 3, "is_polar": true, "nearest_neighbours_Å": {"Mo–Rh": 2.6, "Mo–Ni": 2.63}, "neighbours": {"Mo": "5 Rh (1 at 2.60 and 4 at 2.67 Å), 5 Ni (4 at 2.63 and 1 at 2.67 Å) and 2 Mo at 2.68 Å [cuboctahedron]", "Ni": "5 Mo (4 at 2.63 and 1 at 2.67 Å), 5 Rh (4 at 2.64 and 1 at 2.67 Å) and 2 Ni at 2.68 Å [cuboctahedron]", "Rh": "5 Mo (1 at 2.60 and 4 at 2.67 Å), 5 Ni (4 at 2.64 and 1 at 2.67 Å) and 2 Rh at 2.68 Å [cuboctahedron]"}, "lowest_mixture_of_other_formulas": [{"formula": "MoNi2Rh", "space_group": "Pnma", "share_of_atoms": 0.667, "formation_energy_eV_per_atom": -0.133, "structure_is_by_analogy": true}, {"formula": "MoRh2", "space_group": "Pnma", "share_of_atoms": 0.25, "formation_energy_eV_per_atom": -0.256, "structure_is_from": "Alexandria"}, {"formula": "Mo", "share_of_atoms": 0.083}], "energy_above_that_mixture_meV_per_atom": 19}, "structure": {"cell": {"a": 2.683, "b": 3.719, "c": 7.939}, "sites": [["Mo", "2a", 0, 0, 0], ["Ni", "2a", 0, 0, 0.3366], ["Rh", "2a", 0, 0, 0.6724]], "relaxed_in": "r²SCAN", "before_relaxation": {"source": "a calculated one from the Alexandria database", "space_group": "Imm2", "cell": {"a": 2.708, "b": 3.765, "c": 8.014}, "sites": [["Mo", "2a", 0, 0, 0], ["Ni", "2a", 0, 0, 0.3364], ["Rh", "2a", 0, 0, 0.6719]]}}, "notes_on_the_results": {"notes": ["No lower state came from starting with parallel or opposed spins."]}, "run_times": {"relaxation_and_ground_state": ["The learned potential PET-OMat, first guess at the structure, which DFT may not use (3 atoms): 10 s on 4 vCPUs (AMD EPYC).", "r²SCAN single point, 11 runs: from 8 s (3 atoms, 960 k-points, light settings) to 31 s (6 atoms, 480 k-points, spin-polarised, light settings) on 4 vCPUs (AMD EPYC), summing to 3.1 min.", "r²SCAN relaxation (3 atoms, 960 k-points, 5 steps): 16 s on 4 vCPUs (AMD EPYC).", "r²SCAN relaxation (3 atoms, 5,184 k-points, 6 steps): 18 s on 16 vCPUs (AMD EPYC).", "r²SCAN single point with band energies (3 atoms, 1,125 k-points, bands at 814 k-points): 17 s on 4 vCPUs (AMD EPYC).", "Together these used 20 vCPU-minutes."]}}